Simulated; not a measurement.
{"material": "amorphous Hf₀.₇Mg₀.₃O₁.₄₆N₀.₁₆ on GaN", "family": "amorphous insulators on GaN and silicon carbide", "design": {"channel": "GaN", "host": "Hf", "guest": "Mg", "share": 0.3, "nitrogen": 0.1}, "what": "one periodic stack of amorphous Hf₀.₇Mg₀.₃O₁.₄₆N₀.₁₆ and GaN(0001), with two interfaces", "formula": "Ga120Hf30Mg13H18N128O70", "method": "Quenched from the melt with the learned potential PET-MAD, and partly relaxed in r²SCAN with the channel's inner planes held. The barriers use this stack's line-up, HSE06 edges for the channel, and dielectric-dependent PBE0 edges for the vibrating glass. The channel is two mirrored halves, whose backs are capped with hydrogen and face each other across a gap.", "check_against_measurements": {"summary": "Barriers for holes were compared with 18 photoemission values from three groups, mostly of simple oxides on GaN. A change of insulator within one group's values was 0.63 eV off, against 1.03 eV for predicting no change, but among the metal oxides alone it was hardly better than predicting no change. Barriers for electrons failed the same check (1.6 eV off, no better than no change), and oxynitrides, the interface's own dipole and the other properties are unchecked.", "properties": {"barrier for holes": {"bar": "missed, with an error in a change of 0.63 eV, where 0.5 was allowed and predicting no change gives 1.03", "least_change_taken_as_resolved": "0.65 eV"}}, "failed": {"barrier for electrons": "an error in a change of 1.63 eV, against a bar of 0.50 and 1.60 for predicting no change"}}, "known_limit": "Against 12 measured cases on GaN and SiC, ten of this method's conduction edges were within about 0.8 eV, as often high as low. MgO's was about 3 eV too low, and that of an oxide of Al and Ti 1.5 eV too high. So a change in the barrier for electrons between insulators was no better than predicting none.", "caveats": ["By our own rule, a cell is partly crystallised if its cations' strongest Bragg peak is over half a perfect crystal's. Glassy ones have 0.15 to 0.4 of it, and some lie between.", "The hybrid's gaps of these glasses can miss those of real films by about 2 eV either way. Silica's is 9.9 eV against a measured 8.9 (Afanas'ev and Stesmans, 2000), and MgO's barriers on GaN are 2.3 eV for holes and 0.1 for electrons, against a measured 1.2 and 2.8 (Supardan and colleagues, 2019)."], "against_photoemission": "This very pair wasn't compared. In the check's HfO₂ on GaN, the barrier for holes is 0.31 eV above the median of 2 series of measurements (whose values span 1.3 eV). Nitrogen moves the valence edge, and this design may miss by another amount.", "quench_ps": 13.8, "partly_crystallised": false, "strongest_bragg_peak_of_the_cations": 0.369, "barriers_ev": {"electrons": 1.492, "holes": 0.821}, "r2scan_gap_at_one_k_point_ev": 1.796, "largest_force_left_ev_angstrom": 0.107, "structure_from_learned_potential": {"lattice_angstrom": [[9.567, 5.524, 0.0], [-9.567, 5.524, 0.0], [0.0, 0.0, 44.482]], "sites_fractional": [["Ga", 0.0003, 0.4996, 0.6315], ["Ga", 0.1656, 0.8342, 0.6323], ["Ga", 0.9994, 0.003, 0.6313], ["Ga", 0.165, 0.3332, 0.6293], ["Ga", 0.3312, 0.6666, 0.6315], ["Ga", 0.33, 0.1649, 0.6304], ["Ga", 0.4924, 0.4959, 0.6348], ["Ga", 0.6642, 0.8353, 0.6231], ["Ga", 0.4976, 0.0038, 0.6329], ["Ga", 0.6693, 0.3351, 0.6305], ["Ga", 0.8344, 0.6705, 0.6296], ["Ga", 0.83, 0.1708, 0.6306], ["N", 0.1661, 0.6668, 0.617], ["N", 0.3303, 1.0, 0.6164], ["N", 0.1655, 0.1674, 0.6156], ["N", 0.3339, 0.5019, 0.617], ["N", 0.4963, 0.8337, 0.6164], ["N", 0.4997, 0.3356, 0.6177], ["N", 0.6612, 0.6639, 0.6181], ["N", 0.8318, 0.0023, 0.616], ["N", 0.6618, 0.1672, 0.6156], ["N", 0.8342, 0.5032, 0.6164], ["N", 0.0001, 0.836, 0.6164], ["N", 0.0001, 0.3349, 0.6158], ["Ga", 0.166, 0.6665, 0.573], ["Ga", 0.3329, 0.9997, 0.5728], ["Ga", 0.1669, 0.1666, 0.5721], ["Ga", 0.3339, 0.5005, 0.5728], ["Ga", 0.4973, 0.8336, 0.5719], ["Ga", 0.4997, 0.3335, 0.5732], ["Ga", 0.6653, 0.664, 0.5722], ["Ga", 0.8353, 0.0024, 0.5716], ["Ga", 0.6656, 0.1664, 0.5724], ["Ga", 0.8336, 0.4997, 0.5724], ["Ga", 0.0011, 0.834, 0.5726], ["Ga", 0.0003, 0.334, 0.5723], ["N", 0.0, 0.5, 0.558], ["N", 0.1667, 0.8333, 0.558], ["N", 0.0, 0.0, 0.558], ["N", 0.1667, 0.3333, 0.558], ["N", 0.3333, 0.6667, 0.558], ["N", 0.3333, 0.1667, 0.558], ["N", 0.5, 0.5, 0.558], ["N", 0.6667, 0.8333, 0.558], ["N", 0.5, 0.0, 0.558], ["N", 0.6667, 0.3333, 0.558], ["N", 0.8333, 0.6667, 0.558], ["N", 0.8333, 0.1667, 0.558], ["Ga", 0.0, 0.5, 0.514], ["Ga", 0.1667, 0.8333, 0.514], ["Ga", 0.0, 0.0, 0.514], ["Ga", 0.1667, 0.3333, 0.514], ["Ga", 0.3333, 0.6667, 0.514], ["Ga", 0.3333, 0.1667, 0.514], ["Ga", 0.5, 0.5, 0.514], ["Ga", 0.6667, 0.8333, 0.514], ["Ga", 0.5, 0.0, 0.514], ["Ga", 0.6667, 0.3333, 0.514], ["Ga", 0.8333, 0.6667, 0.514], ["Ga", 0.8333, 0.1667, 0.514], ["N", 0.1667, 0.6667, 0.4996], ["N", 0.3333, 1.0, 0.4996], ["N", 0.1667, 0.1667, 0.4996], ["N", 0.3333, 0.5, 0.4996], ["N", 0.5, 0.8333, 0.4996], ["N", 0.5, 0.3333, 0.4996], ["N", 0.6667, 0.6667, 0.4996], ["N", 0.8333, 1.0, 0.4996], ["N", 0.6667, 0.1667, 0.4996], ["N", 0.8333, 0.5, 0.4996], ["N", 0.0, 0.8333, 0.4996], ["N", 1.0, 0.3333, 0.4996], ["Ga", 0.1667, 0.6667, 0.4556], ["Ga", 0.3333, 1.0, 0.4556], ["Ga", 0.1667, 0.1667, 0.4556], ["Ga", 0.3333, 0.5, 0.4556], ["Ga", 0.5, 0.8333, 0.4556], ["Ga", 0.5, 0.3333, 0.4556], ["Ga", 0.6667, 0.6667, 0.4556], ["Ga", 0.8333, 1.0, 0.4556], ["Ga", 0.6667, 0.1667, 0.4556], ["Ga", 0.8333, 0.5, 0.4556], ["Ga", 0.0, 0.8333, 0.4556], ["Ga", 1.0, 0.3333, 0.4556], ["N", 0.0, 0.5, 0.4412], ["N", 0.1667, 0.8333, 0.4412], ["N", 0.0, 0.0, 0.4412], ["N", 0.1667, 0.3333, 0.4412], ["N", 0.3333, 0.6667, 0.4412], ["N", 0.3333, 0.1667, 0.4412], ["N", 0.5, 0.5, 0.4412], ["N", 0.6667, 0.8333, 0.4412], ["N", 0.5, 0.0, 0.4412], ["N", 0.6667, 0.3333, 0.4412], ["N", 0.8333, 0.6667, 0.4412], ["N", 0.8333, 0.1667, 0.4412], ["Ga", 0.0, 0.5, 0.3972], ["Ga", 0.1667, 0.8333, 0.3972], ["Ga", 0.0, 0.0, 0.3972], ["Ga", 0.1667, 0.3333, 0.3972], ["Ga", 0.3333, 0.6667, 0.3972], ["Ga", 0.3333, 0.1667, 0.3972], ["Ga", 0.5, 0.5, 0.3972], ["Ga", 0.6667, 0.8333, 0.3972], ["Ga", 0.5, 0.0, 0.3972], ["Ga", 0.6667, 0.3333, 0.3972], ["Ga", 0.8333, 0.6667, 0.3972], ["Ga", 0.8333, 0.1667, 0.3972], ["N", 0.1667, 0.6667, 0.3828], ["N", 0.3333, 1.0, 0.3828], ["N", 0.1667, 0.1667, 0.3828], ["N", 0.3333, 0.5, 0.3828], ["N", 0.5, 0.8333, 0.3828], ["N", 0.5, 0.3333, 0.3828], ["N", 0.6667, 0.6667, 0.3828], ["N", 0.8333, 1.0, 0.3828], ["N", 0.6667, 0.1667, 0.3828], ["N", 0.8333, 0.5, 0.3828], ["N", 0.0, 0.8333, 0.3828], ["N", 1.0, 0.3333, 0.3828], ["H", 0.3333, 1.0, 0.3599], ["H", 0.1667, 0.1667, 0.3599], ["H", 0.3333, 0.5, 0.3599], ["H", 0.5, 0.8333, 0.3599], ["H", 0.6667, 0.6667, 0.3599], ["H", 0.6667, 0.1667, 0.3599], ["H", 0.8333, 0.5, 0.3599], ["H", 0.0, 0.8333, 0.3599], ["H", 1.0, 0.3333, 0.3599], ["Ga", 0.0089, 0.4951, 0.0021], ["Ga", 0.1731, 0.8308, 0.0001], ["Ga", 0.0056, 0.9947, 0.0009], ["Ga", 0.1726, 0.3295, 0.001], ["Ga", 0.3398, 0.6638, 0.9996], ["Ga", 0.3345, 0.1627, 0.9983], ["Ga", 0.5066, 0.498, 0.9992], ["Ga", 0.6756, 0.8347, 0.9973], ["Ga", 0.5044, 0.9982, 0.9993], ["Ga", 0.6668, 0.33, 0.002], ["Ga", 0.8385, 0.6635, 0.0017], ["Ga", 0.8426, 0.1656, 0.0029], ["N", 0.1745, 0.6651, 0.0147], ["N", 0.3384, 0.9982, 0.0138], ["N", 0.1699, 0.1619, 0.0144], ["N", 0.3409, 0.4994, 0.0141], ["N", 0.507, 0.8321, 0.013], ["N", 0.4977, 0.3296, 0.0147], ["N", 0.6726, 0.667, 0.0136], ["N", 0.8385, 0.9945, 0.0149], ["N", 0.6705, 0.164, 0.0144], ["N", 0.8393, 0.4965, 0.0142], ["N", 0.0054, 0.8275, 0.0151], ["N", 0.0077, 0.3316, 0.0161], ["Ga", 0.1685, 0.6673, 0.0585], ["Ga", 0.3342, 0.0002, 0.058], ["Ga", 0.1674, 0.166, 0.0583], ["Ga", 0.3347, 0.5003, 0.0581], ["Ga", 0.5015, 0.8333, 0.0576], ["Ga", 0.4985, 0.3328, 0.0584], ["Ga", 0.667, 0.667, 0.058], ["Ga", 0.8336, 0.9982, 0.0586], ["Ga", 0.6664, 0.1658, 0.0585], ["Ga", 0.8343, 0.4996, 0.0587], ["Ga", 0.0008, 0.8327, 0.0588], ["Ga", 0.0013, 0.3333, 0.0594], ["N", 0.0, 0.5, 0.0728], ["N", 0.1667, 0.8333, 0.0728], ["N", 0.0, 0.0, 0.0728], ["N", 0.1667, 0.3333, 0.0728], ["N", 0.3333, 0.6667, 0.0728], ["N", 0.3333, 0.1667, 0.0728], ["N", 0.5, 0.5, 0.0728], ["N", 0.6667, 0.8333, 0.0728], ["N", 0.5, 0.0, 0.0728], ["N", 0.6667, 0.3333, 0.0728], ["N", 0.8333, 0.6667, 0.0728], ["N", 0.8333, 0.1667, 0.0728], ["Ga", 0.0, 0.5, 0.1168], ["Ga", 0.1667, 0.8333, 0.1168], ["Ga", 0.0, 0.0, 0.1168], ["Ga", 0.1667, 0.3333, 0.1168], ["Ga", 0.3333, 0.6667, 0.1168], ["Ga", 0.3333, 0.1667, 0.1168], ["Ga", 0.5, 0.5, 0.1168], ["Ga", 0.6667, 0.8333, 0.1168], ["Ga", 0.5, 0.0, 0.1168], ["Ga", 0.6667, 0.3333, 0.1168], ["Ga", 0.8333, 0.6667, 0.1168], ["Ga", 0.8333, 0.1667, 0.1168], ["N", 0.1667, 0.6667, 0.1312], ["N", 0.3333, 1.0, 0.1312], ["N", 0.1667, 0.1667, 0.1312], ["N", 0.3333, 0.5, 0.1312], ["N", 0.5, 0.8333, 0.1312], ["N", 0.5, 0.3333, 0.1312], ["N", 0.6667, 0.6667, 0.1312], ["N", 0.8333, 1.0, 0.1312], ["N", 0.6667, 0.1667, 0.1312], ["N", 0.8333, 0.5, 0.1312], ["N", 0.0, 0.8333, 0.1312], ["N", 1.0, 0.3333, 0.1312], ["Ga", 0.1667, 0.6667, 0.1752], ["Ga", 0.3333, 1.0, 0.1752], ["Ga", 0.1667, 0.1667, 0.1752], ["Ga", 0.3333, 0.5, 0.1752], ["Ga", 0.5, 0.8333, 0.1752], ["Ga", 0.5, 0.3333, 0.1752], ["Ga", 0.6667, 0.6667, 0.1752], ["Ga", 0.8333, 1.0, 0.1752], ["Ga", 0.6667, 0.1667, 0.1752], ["Ga", 0.8333, 0.5, 0.1752], ["Ga", 0.0, 0.8333, 0.1752], ["Ga", 1.0, 0.3333, 0.1752], ["N", 0.0, 0.5, 0.1896], ["N", 0.1667, 0.8333, 0.1896], ["N", 0.0, 0.0, 0.1896], ["N", 0.1667, 0.3333, 0.1896], ["N", 0.3333, 0.6667, 0.1896], ["N", 0.3333, 0.1667, 0.1896], ["N", 0.5, 0.5, 0.1896], ["N", 0.6667, 0.8333, 0.1896], ["N", 0.5, 0.0, 0.1896], ["N", 0.6667, 0.3333, 0.1896], ["N", 0.8333, 0.6667, 0.1896], ["N", 0.8333, 0.1667, 0.1896], ["Ga", 0.0, 0.5, 0.2335], ["Ga", 0.1667, 0.8333, 0.2335], ["Ga", 0.0, 0.0, 0.2335], ["Ga", 0.1667, 0.3333, 0.2335], ["Ga", 0.3333, 0.6667, 0.2335], ["Ga", 0.3333, 0.1667, 0.2335], ["Ga", 0.5, 0.5, 0.2335], ["Ga", 0.6667, 0.8333, 0.2335], ["Ga", 0.5, 0.0, 0.2335], ["Ga", 0.6667, 0.3333, 0.2335], ["Ga", 0.8333, 0.6667, 0.2335], ["Ga", 0.8333, 0.1667, 0.2335], ["N", 0.1667, 0.6667, 0.2479], ["N", 0.3333, 1.0, 0.2479], ["N", 0.1667, 0.1667, 0.2479], ["N", 0.3333, 0.5, 0.2479], ["N", 0.5, 0.8333, 0.2479], ["N", 0.5, 0.3333, 0.2479], ["N", 0.6667, 0.6667, 0.2479], ["N", 0.8333, 1.0, 0.2479], ["N", 0.6667, 0.1667, 0.2479], ["N", 0.8333, 0.5, 0.2479], ["N", 0.0, 0.8333, 0.2479], ["N", 1.0, 0.3333, 0.2479], ["H", 0.3333, 1.0, 0.2709], ["H", 0.1667, 0.1667, 0.2709], ["H", 0.3333, 0.5, 0.2709], ["H", 0.5, 0.8333, 0.2709], ["H", 0.6667, 0.6667, 0.2709], ["H", 0.6667, 0.1667, 0.2709], ["H", 0.8333, 0.5, 0.2709], ["H", 0.0, 0.8333, 0.2709], ["H", 1.0, 0.3333, 0.2709], ["Hf", 0.908, 0.8502, 0.7008], ["N", 0.9955, 0.3235, 0.7894], ["O", 0.997, 0.0349, 0.8448], ["O", 0.3715, 0.4461, 0.7887], ["Mg", 0.6835, 0.3699, 0.7556], ["O", 0.8923, 0.419, 0.7286], ["O", 0.7301, 0.3165, 0.84], ["O", 0.861, 0.1602, 0.9627], ["O", 0.3649, 0.8514, 0.7845], ["O", 0.2058, 0.1951, 0.9014], ["Mg", 0.4955, 0.1652, 0.9339], ["Hf", 0.8548, 0.5305, 0.6966], ["N", 0.7344, 0.7233, 0.8322], ["N", 0.3506, 0.5145, 0.9026], ["Hf", 0.7927, 0.2871, 0.8831], ["O", 0.7152, 0.0068, 0.8309], ["Hf", 0.6992, 0.9617, 0.7472], ["O", 0.8199, 0.1921, 0.6697], ["Hf", 0.2979, 0.4999, 0.7015], ["O", 0.6892, 0.6605, 0.9074], ["O", 0.8507, 0.015, 0.7776], ["O", 0.1868, 0.3158, 0.8535], ["O", 0.0146, 0.3314, 0.9048], ["Hf", 0.3772, 0.695, 0.7603], ["O", 0.5134, 0.2673, 0.7805], ["Hf", 0.1705, 0.0261, 0.9262], ["O", 0.2851, 0.9284, 0.7334], ["O", 0.5555, 0.1942, 0.7269], ["O", 0.3327, 0.1656, 0.8488], ["O", 0.6349, 0.34, 0.9623], ["Hf", 0.159, 0.1677, 0.6976], ["O", 0.6464, 0.0837, 0.7782], ["Hf", 0.8629, 0.6513, 0.8012], ["O", 0.6683, 0.4805, 0.7217], ["Mg", 0.6202, 0.955, 0.8711], ["Hf", 0.0218, 0.4939, 0.7651], ["O", 0.4439, 0.5867, 0.7332], ["O", 0.3391, 0.2773, 0.7263], ["O", 0.5369, 0.4441, 0.8453], ["Hf", 0.5459, 0.5951, 0.8121], ["O", 0.8362, 0.6811, 0.672], ["O", 0.8366, 0.4517, 0.7859], ["O", 0.2174, 0.5769, 0.7906], ["Hf", 0.8509, 0.8336, 0.9321], ["O", 0.5607, 0.766, 0.7871], ["O", 0.3322, 0.6613, 0.6745], ["Hf", 0.8355, 0.9196, 0.8172], ["N", 0.8575, 0.5124, 0.9023], ["O", 0.6768, 0.5794, 0.7796], ["O", 0.0611, 0.6913, 0.7814], ["Hf", 0.3323, 0.8419, 0.6963], ["O", 0.423, 0.846, 0.85], ["Hf", 0.0107, 0.1692, 0.8807], ["O", 0.3501, 0.6592, 0.9565], ["O", 0.9132, 0.2489, 0.8515], ["Hf", 0.3903, 0.0176, 0.8605], ["O", 0.848, 0.6563, 0.9574], ["Mg", 0.632, 0.6219, 0.739], ["Mg", 0.6585, 0.1352, 0.6955], ["Hf", 0.105, 0.8741, 0.7556], ["O", 0.1788, 0.6613, 0.9076], ["O", 0.5141, 0.3421, 0.9048], ["O", 0.742, 0.8183, 0.7248], ["O", 0.1875, 0.3375, 0.9603], ["Mg", 0.3433, 0.8396, 0.9336], ["O", 0.26, 0.0429, 0.7804], ["Hf", 0.1935, 0.3943, 0.8118], ["O", 0.1703, 0.821, 0.6732], ["O", 0.1098, 0.3007, 0.7244], ["O", 0.8042, 0.1257, 0.7246], ["O", 0.4639, 0.4743, 0.6772], ["Hf", 0.3663, 0.3533, 0.8771], ["O", 0.1689, 0.3343, 0.6715], ["Hf", 0.1696, 0.456, 0.9322], ["O", 0.321, 0.1348, 0.9569], ["Mg", 0.541, 0.2773, 0.8248], ["O", 0.8925, 0.6135, 0.8436], ["O", 0.9647, 0.9952, 0.9067], ["O", 0.3251, 0.1779, 0.6727], ["Mg", 0.2158, 0.7384, 0.8132], ["O", 0.4922, 0.8704, 0.7334], ["Hf", 0.6733, 0.4739, 0.9304], ["O", 0.1592, 0.201, 0.7945], ["Hf", 0.8051, 0.2233, 0.8127], ["O", 0.1529, 0.6121, 0.8499], ["Hf", 0.5122, 0.6646, 0.9314], ["N", 0.4861, 0.9913, 0.6741], ["O", 0.3256, 0.9947, 0.9069], ["Hf", 0.4507, 0.0609, 0.7661], ["N", 0.691, 0.8485, 0.9529], ["Mg", 0.5318, 0.9243, 0.8104], ["O", 0.7894, 0.0753, 0.8949], ["O", 0.4709, 0.07, 0.8183], ["Hf", 0.4991, 0.3146, 0.6986], ["Hf", 0.3307, 0.6572, 0.8728], ["O", 0.1749, 0.8703, 0.8451], ["O", 0.3828, 0.576, 0.8389], ["Hf", 0.0482, 0.6909, 0.8715], ["Mg", 0.7213, 0.5878, 0.8658], ["O", 0.5826, 0.1125, 0.8753], ["O", 0.04, 0.502, 0.9599], ["N", 0.9848, 0.8715, 0.7958], ["N", 0.9999, 0.0137, 0.673], ["O", 0.031, 0.8053, 0.9082], ["Mg", 0.3404, 0.2708, 0.7702], ["O", 0.6783, 0.3588, 0.6728], ["O", 0.9604, 0.7211, 0.7253], ["O", 0.0161, 0.9576, 0.9603], ["O", 0.1745, 0.8127, 0.9583], ["O", 0.0578, 0.0056, 0.7311], ["Hf", 0.7088, 0.0551, 0.937], ["Hf", 0.1551, 0.0378, 0.8194], ["Mg", 0.9548, 0.3047, 0.6994], ["O", 0.491, 0.8101, 0.9035], ["O", 0.9844, 0.4912, 0.6731], ["O", 0.5417, 0.5295, 0.9574], ["Mg", 0.0139, 0.18, 0.7609], ["Hf", 0.0098, 0.6408, 0.9368], ["O", 0.5108, 0.999, 0.9564], ["O", 0.6973, 0.2235, 0.9231], ["O", 0.211, 0.5985, 0.7303]]}, "structure_after_r2scan": {"lattice_angstrom": [[9.567, 5.524, 0.0], [-9.567, 5.524, 0.0], [0.0, 0.0, 44.482]], "sites_fractional": [["Ga", 0.9983, 0.5001, 0.6317], ["Ga", 0.1647, 0.8341, 0.6322], ["Ga", 0.9982, 0.0031, 0.6311], ["Ga", 0.1642, 0.3342, 0.6295], ["Ga", 0.3293, 0.6663, 0.6322], ["Ga", 0.3287, 0.1653, 0.6307], ["Ga", 0.4916, 0.4975, 0.6342], ["Ga", 0.6629, 0.836, 0.6234], ["Ga", 0.4957, 0.0034, 0.6327], ["Ga", 0.6676, 0.3355, 0.6306], ["Ga", 0.8333, 0.6715, 0.6296], ["Ga", 0.8289, 0.1715, 0.6304], ["N", 0.165, 0.6666, 0.617], ["N", 0.3287, 0.0006, 0.6163], ["N", 0.165, 0.1684, 0.6157], ["N", 0.3326, 0.5028, 0.6169], ["N", 0.4944, 0.8329, 0.6165], ["N", 0.4981, 0.3359, 0.6177], ["N", 0.6605, 0.6649, 0.6176], ["N", 0.8305, 0.0029, 0.6159], ["N", 0.6605, 0.1679, 0.6155], ["N", 0.8326, 0.5038, 0.6164], ["N", 0.9992, 0.8362, 0.6163], ["N", 0.9995, 0.336, 0.6158], ["Ga", 0.1662, 0.6666, 0.5732], ["Ga", 0.3326, 0.0, 0.5729], ["Ga", 0.167, 0.167, 0.5723], ["Ga", 0.3336, 0.5007, 0.573], ["Ga", 0.4969, 0.8335, 0.5721], ["Ga", 0.4997, 0.3335, 0.5733], ["Ga", 0.6653, 0.6641, 0.5723], ["Ga", 0.8351, 0.0024, 0.5718], ["Ga", 0.6652, 0.1666, 0.5725], ["Ga", 0.8337, 0.4999, 0.5726], ["Ga", 0.0012, 0.8342, 0.5727], ["Ga", 0.0002, 0.3343, 0.5725], ["N", 0.0, 0.5, 0.558], ["N", 0.1667, 0.8333, 0.558], ["N", 0.0, 0.0, 0.558], ["N", 0.1667, 0.3333, 0.558], ["N", 0.3333, 0.6667, 0.558], ["N", 0.3333, 0.1667, 0.558], ["N", 0.5, 0.5, 0.558], ["N", 0.6667, 0.8333, 0.558], ["N", 0.5, 0.0, 0.558], ["N", 0.6667, 0.3333, 0.558], ["N", 0.8333, 0.6667, 0.558], ["N", 0.8333, 0.1667, 0.558], ["Ga", 0.0, 0.5, 0.514], ["Ga", 0.1667, 0.8333, 0.514], ["Ga", 0.0, 0.0, 0.514], ["Ga", 0.1667, 0.3333, 0.514], ["Ga", 0.3333, 0.6667, 0.514], ["Ga", 0.3333, 0.1667, 0.514], ["Ga", 0.5, 0.5, 0.514], ["Ga", 0.6667, 0.8333, 0.514], ["Ga", 0.5, 0.0, 0.514], ["Ga", 0.6667, 0.3333, 0.514], ["Ga", 0.8333, 0.6667, 0.514], ["Ga", 0.8333, 0.1667, 0.514], ["N", 0.1667, 0.6667, 0.4996], ["N", 0.3333, 1.0, 0.4996], ["N", 0.1667, 0.1667, 0.4996], ["N", 0.3333, 0.5, 0.4996], ["N", 0.5, 0.8333, 0.4996], ["N", 0.5, 0.3333, 0.4996], ["N", 0.6667, 0.6667, 0.4996], ["N", 0.8333, 1.0, 0.4996], ["N", 0.6667, 0.1667, 0.4996], ["N", 0.8333, 0.5, 0.4996], ["N", 0.0, 0.8333, 0.4996], ["N", 1.0, 0.3333, 0.4996], ["Ga", 0.1667, 0.6667, 0.4556], ["Ga", 0.3333, 1.0, 0.4556], ["Ga", 0.1667, 0.1667, 0.4556], ["Ga", 0.3333, 0.5, 0.4556], ["Ga", 0.5, 0.8333, 0.4556], ["Ga", 0.5, 0.3333, 0.4556], ["Ga", 0.6667, 0.6667, 0.4556], ["Ga", 0.8333, 1.0, 0.4556], ["Ga", 0.6667, 0.1667, 0.4556], ["Ga", 0.8333, 0.5, 0.4556], ["Ga", 0.0, 0.8333, 0.4556], ["Ga", 1.0, 0.3333, 0.4556], ["N", 0.0, 0.5, 0.4412], ["N", 0.1667, 0.8333, 0.4412], ["N", 0.0, 0.0, 0.4412], ["N", 0.1667, 0.3333, 0.4412], ["N", 0.3333, 0.6667, 0.4412], ["N", 0.3333, 0.1667, 0.4412], ["N", 0.5, 0.5, 0.4412], ["N", 0.6667, 0.8333, 0.4412], ["N", 0.5, 0.0, 0.4412], ["N", 0.6667, 0.3333, 0.4412], ["N", 0.8333, 0.6667, 0.4412], ["N", 0.8333, 0.1667, 0.4412], ["Ga", 0.0, 0.5, 0.3972], ["Ga", 0.1667, 0.8333, 0.3972], ["Ga", 0.0, 0.0, 0.3972], ["Ga", 0.1667, 0.3333, 0.3972], ["Ga", 0.3333, 0.6667, 0.3972], ["Ga", 0.3333, 0.1667, 0.3972], ["Ga", 0.5, 0.5, 0.3972], ["Ga", 0.6667, 0.8333, 0.3972], ["Ga", 0.5, 0.0, 0.3972], ["Ga", 0.6667, 0.3333, 0.3972], ["Ga", 0.8333, 0.6667, 0.3972], ["Ga", 0.8333, 0.1667, 0.3972], ["N", 0.1667, 0.6667, 0.3828], ["N", 0.3333, 1.0, 0.3828], ["N", 0.1667, 0.1667, 0.3828], ["N", 0.3333, 0.5, 0.3828], ["N", 0.5, 0.8333, 0.3828], ["N", 0.5, 0.3333, 0.3828], ["N", 0.6667, 0.6667, 0.3828], ["N", 0.8333, 1.0, 0.3828], ["N", 0.6667, 0.1667, 0.3828], ["N", 0.8333, 0.5, 0.3828], ["N", 0.0, 0.8333, 0.3828], ["N", 1.0, 0.3333, 0.3828], ["H", 0.3333, 1.0, 0.3599], ["H", 0.1667, 0.1667, 0.3599], ["H", 0.3333, 0.5, 0.3599], ["H", 0.5, 0.8333, 0.3599], ["H", 0.6667, 0.6667, 0.3599], ["H", 0.6667, 0.1667, 0.3599], ["H", 0.8333, 0.5, 0.3599], ["H", 0.0, 0.8333, 0.3599], ["H", 1.0, 0.3333, 0.3599], ["Ga", 0.0059, 0.4965, 0.0018], ["Ga", 0.17, 0.8319, 0.9998], ["Ga", 0.003, 0.996, 0.0007], ["Ga", 0.17, 0.3308, 0.0007], ["Ga", 0.3369, 0.6651, 0.9994], ["Ga", 0.332, 0.1642, 0.9982], ["Ga", 0.5038, 0.4996, 0.999], ["Ga", 0.673, 0.8367, 0.9968], ["Ga", 0.5014, 0.9995, 0.9991], ["Ga", 0.6639, 0.3315, 0.0016], ["Ga", 0.8357, 0.665, 0.0013], ["Ga", 0.8399, 0.167, 0.0024], ["N", 0.1718, 0.6661, 0.0146], ["N", 0.3358, 0.9995, 0.0138], ["N", 0.1675, 0.1632, 0.0143], ["N", 0.3382, 0.5005, 0.0141], ["N", 0.5045, 0.8336, 0.013], ["N", 0.4953, 0.3312, 0.0148], ["N", 0.6704, 0.6686, 0.0136], ["N", 0.8367, 0.9965, 0.0148], ["N", 0.668, 0.1656, 0.0143], ["N", 0.8366, 0.4978, 0.0141], ["N", 0.0029, 0.8288, 0.015], ["N", 0.0052, 0.333, 0.0159], ["Ga", 0.1681, 0.6673, 0.0583], ["Ga", 0.3339, 0.0004, 0.0578], ["Ga", 0.1671, 0.1662, 0.0581], ["Ga", 0.3344, 0.5004, 0.058], ["Ga", 0.5011, 0.8335, 0.0574], ["Ga", 0.4981, 0.333, 0.0583], ["Ga", 0.6668, 0.6675, 0.0578], ["Ga", 0.8333, 0.9983, 0.0583], ["Ga", 0.6662, 0.166, 0.0583], ["Ga", 0.8339, 0.4999, 0.0585], ["Ga", 0.0007, 0.8328, 0.0586], ["Ga", 0.001, 0.3334, 0.0591], ["N", 0.0, 0.5, 0.0728], ["N", 0.1667, 0.8333, 0.0728], ["N", 0.0, 0.0, 0.0728], ["N", 0.1667, 0.3333, 0.0728], ["N", 0.3333, 0.6667, 0.0728], ["N", 0.3333, 0.1667, 0.0728], ["N", 0.5, 0.5, 0.0728], ["N", 0.6667, 0.8333, 0.0728], ["N", 0.5, 0.0, 0.0728], ["N", 0.6667, 0.3333, 0.0728], ["N", 0.8333, 0.6667, 0.0728], ["N", 0.8333, 0.1667, 0.0728], ["Ga", 0.0, 0.5, 0.1168], ["Ga", 0.1667, 0.8333, 0.1168], ["Ga", 0.0, 0.0, 0.1168], ["Ga", 0.1667, 0.3333, 0.1168], ["Ga", 0.3333, 0.6667, 0.1168], ["Ga", 0.3333, 0.1667, 0.1168], ["Ga", 0.5, 0.5, 0.1168], ["Ga", 0.6667, 0.8333, 0.1168], ["Ga", 0.5, 0.0, 0.1168], ["Ga", 0.6667, 0.3333, 0.1168], ["Ga", 0.8333, 0.6667, 0.1168], ["Ga", 0.8333, 0.1667, 0.1168], ["N", 0.1667, 0.6667, 0.1312], ["N", 0.3333, 1.0, 0.1312], ["N", 0.1667, 0.1667, 0.1312], ["N", 0.3333, 0.5, 0.1312], ["N", 0.5, 0.8333, 0.1312], ["N", 0.5, 0.3333, 0.1312], ["N", 0.6667, 0.6667, 0.1312], ["N", 0.8333, 1.0, 0.1312], ["N", 0.6667, 0.1667, 0.1312], ["N", 0.8333, 0.5, 0.1312], ["N", 0.0, 0.8333, 0.1312], ["N", 1.0, 0.3333, 0.1312], ["Ga", 0.1667, 0.6667, 0.1752], ["Ga", 0.3333, 1.0, 0.1752], ["Ga", 0.1667, 0.1667, 0.1752], ["Ga", 0.3333, 0.5, 0.1752], ["Ga", 0.5, 0.8333, 0.1752], ["Ga", 0.5, 0.3333, 0.1752], ["Ga", 0.6667, 0.6667, 0.1752], ["Ga", 0.8333, 1.0, 0.1752], ["Ga", 0.6667, 0.1667, 0.1752], ["Ga", 0.8333, 0.5, 0.1752], ["Ga", 0.0, 0.8333, 0.1752], ["Ga", 1.0, 0.3333, 0.1752], ["N", 0.0, 0.5, 0.1896], ["N", 0.1667, 0.8333, 0.1896], ["N", 0.0, 0.0, 0.1896], ["N", 0.1667, 0.3333, 0.1896], ["N", 0.3333, 0.6667, 0.1896], ["N", 0.3333, 0.1667, 0.1896], ["N", 0.5, 0.5, 0.1896], ["N", 0.6667, 0.8333, 0.1896], ["N", 0.5, 0.0, 0.1896], ["N", 0.6667, 0.3333, 0.1896], ["N", 0.8333, 0.6667, 0.1896], ["N", 0.8333, 0.1667, 0.1896], ["Ga", 0.0, 0.5, 0.2335], ["Ga", 0.1667, 0.8333, 0.2335], ["Ga", 0.0, 0.0, 0.2335], ["Ga", 0.1667, 0.3333, 0.2335], ["Ga", 0.3333, 0.6667, 0.2335], ["Ga", 0.3333, 0.1667, 0.2335], ["Ga", 0.5, 0.5, 0.2335], ["Ga", 0.6667, 0.8333, 0.2335], ["Ga", 0.5, 0.0, 0.2335], ["Ga", 0.6667, 0.3333, 0.2335], ["Ga", 0.8333, 0.6667, 0.2335], ["Ga", 0.8333, 0.1667, 0.2335], ["N", 0.1667, 0.6667, 0.2479], ["N", 0.3333, 1.0, 0.2479], ["N", 0.1667, 0.1667, 0.2479], ["N", 0.3333, 0.5, 0.2479], ["N", 0.5, 0.8333, 0.2479], ["N", 0.5, 0.3333, 0.2479], ["N", 0.6667, 0.6667, 0.2479], ["N", 0.8333, 1.0, 0.2479], ["N", 0.6667, 0.1667, 0.2479], ["N", 0.8333, 0.5, 0.2479], ["N", 0.0, 0.8333, 0.2479], ["N", 1.0, 0.3333, 0.2479], ["H", 0.3333, 1.0, 0.2709], ["H", 0.1667, 0.1667, 0.2709], ["H", 0.3333, 0.5, 0.2709], ["H", 0.5, 0.8333, 0.2709], ["H", 0.6667, 0.6667, 0.2709], ["H", 0.6667, 0.1667, 0.2709], ["H", 0.8333, 0.5, 0.2709], ["H", 0.0, 0.8333, 0.2709], ["H", 1.0, 0.3333, 0.2709], ["Hf", 0.9017, 0.8535, 0.701], ["N", 0.9873, 0.3269, 0.7893], ["O", 0.988, 0.0427, 0.8437], ["O", 0.3618, 0.4662, 0.7869], ["Mg", 0.6772, 0.3705, 0.755], ["O", 0.8844, 0.422, 0.7288], ["O", 0.7201, 0.3217, 0.84], ["O", 0.8525, 0.1626, 0.9621], ["O", 0.356, 0.8545, 0.7839], ["O", 0.1989, 0.1997, 0.901], ["Mg", 0.4882, 0.1689, 0.9334], ["Hf", 0.8513, 0.5354, 0.6968], ["N", 0.7279, 0.7291, 0.8324], ["N", 0.3426, 0.519, 0.9027], ["Hf", 0.7843, 0.2922, 0.8826], ["O", 0.7065, 0.0139, 0.8303], ["Hf", 0.6881, 0.9654, 0.7466], ["O", 0.8169, 0.1972, 0.6691], ["Hf", 0.2944, 0.4997, 0.7024], ["O", 0.6813, 0.6639, 0.9074], ["O", 0.8413, 0.0196, 0.7767], ["O", 0.1784, 0.3214, 0.8535], ["O", 0.008, 0.3353, 0.9045], ["Hf", 0.3689, 0.691, 0.7616], ["O", 0.504, 0.2758, 0.7798], ["Hf", 0.1641, 0.0314, 0.9259], ["O", 0.28, 0.9344, 0.7328], ["O", 0.5455, 0.1984, 0.7265], ["O", 0.325, 0.1718, 0.8485], ["O", 0.629, 0.3426, 0.9622], ["Hf", 0.1523, 0.1689, 0.6974], ["O", 0.6367, 0.09, 0.7777], ["Hf", 0.8549, 0.6568, 0.8011], ["O", 0.6644, 0.4859, 0.7215], ["Mg", 0.6117, 0.9604, 0.8706], ["Hf", 0.0138, 0.4982, 0.7655], ["O", 0.4439, 0.5956, 0.7327], ["O", 0.3355, 0.2971, 0.725], ["O", 0.5284, 0.4493, 0.845], ["Hf", 0.5392, 0.6026, 0.8124], ["O", 0.8322, 0.6853, 0.6717], ["O", 0.8272, 0.4536, 0.7861], ["O", 0.2047, 0.5828, 0.7918], ["Hf", 0.8452, 0.8363, 0.9316], ["O", 0.5538, 0.7742, 0.7882], ["O", 0.3274, 0.6613, 0.6749], ["Hf", 0.8254, 0.9247, 0.8166], ["N", 0.85, 0.5179, 0.902], ["O", 0.6691, 0.5873, 0.7797], ["O", 0.0511, 0.6958, 0.7811], ["Hf", 0.3317, 0.8453, 0.6965], ["O", 0.4131, 0.8511, 0.8499], ["Hf", 0.003, 0.1728, 0.8803], ["O", 0.3444, 0.6621, 0.9566], ["O", 0.9055, 0.2552, 0.851], ["Hf", 0.382, 0.0236, 0.8601], ["O", 0.8426, 0.6589, 0.9574], ["Mg", 0.6297, 0.6288, 0.7386], ["Mg", 0.6532, 0.1439, 0.6943], ["Hf", 0.0994, 0.8784, 0.7554], ["O", 0.172, 0.6646, 0.9077], ["O", 0.5058, 0.3451, 0.9048], ["O", 0.7362, 0.8252, 0.7241], ["O", 0.1793, 0.3392, 0.9601], ["Mg", 0.3364, 0.8424, 0.9334], ["O", 0.2507, 0.0467, 0.7803], ["Hf", 0.1833, 0.4014, 0.812], ["O", 0.1696, 0.822, 0.6729], ["O", 0.0957, 0.2944, 0.724], ["O", 0.7869, 0.1279, 0.7236], ["O", 0.4645, 0.4802, 0.6762], ["Hf", 0.3582, 0.3589, 0.8768], ["O", 0.1694, 0.3373, 0.6713], ["Hf", 0.1617, 0.4579, 0.932], ["O", 0.315, 0.1375, 0.957], ["Mg", 0.5315, 0.2831, 0.8243], ["O", 0.8861, 0.6203, 0.8433], ["O", 0.9572, 0.9981, 0.9063], ["O", 0.3221, 0.1808, 0.6727], ["Mg", 0.2074, 0.7464, 0.8131], ["O", 0.48, 0.865, 0.7336], ["Hf", 0.665, 0.4761, 0.9301], ["O", 0.1586, 0.2128, 0.7941], ["Hf", 0.7963, 0.2299, 0.8125], ["O", 0.1446, 0.6175, 0.85], ["Hf", 0.5054, 0.6675, 0.9311], ["N", 0.4847, 0.9922, 0.6738], ["O", 0.3179, 0.9988, 0.9067], ["Hf", 0.4402, 0.0659, 0.766], ["N", 0.6856, 0.8517, 0.9527], ["Mg", 0.5226, 0.9302, 0.8101], ["O", 0.782, 0.0783, 0.8944], ["O", 0.4612, 0.0756, 0.8179], ["Hf", 0.4945, 0.3215, 0.6983], ["Hf", 0.3224, 0.6626, 0.8729], ["O", 0.1669, 0.8764, 0.8445], ["O", 0.3752, 0.5803, 0.8395], ["Hf", 0.0406, 0.6969, 0.8711], ["Mg", 0.7143, 0.5925, 0.8658], ["O", 0.5734, 0.1166, 0.8752], ["O", 0.0322, 0.505, 0.9597], ["N", 0.9769, 0.8777, 0.7953], ["N", 0.9948, 0.0151, 0.6726], ["O", 0.0255, 0.8107, 0.9083], ["Mg", 0.3382, 0.2905, 0.7692], ["O", 0.6729, 0.3598, 0.6727], ["O", 0.9558, 0.7247, 0.7249], ["O", 0.0096, 0.9598, 0.9601], ["O", 0.1686, 0.815, 0.9583], ["O", 0.0525, 0.0083, 0.7306], ["Hf", 0.7011, 0.0587, 0.9362], ["Hf", 0.1472, 0.0445, 0.8188], ["Mg", 0.9441, 0.3044, 0.7003], ["O", 0.4855, 0.814, 0.9035], ["O", 0.9792, 0.4953, 0.673], ["O", 0.5342, 0.532, 0.9575], ["Mg", 0.0092, 0.1831, 0.7614], ["Hf", 0.0042, 0.6443, 0.9362], ["O", 0.5043, 0.0016, 0.9563], ["O", 0.6899, 0.2272, 0.9226], ["O", 0.2021, 0.5904, 0.7316]]}, "definitions": "The barrier for holes is the channel's valence edge less the insulator's, and that for electrons is the insulator's conduction edge less the channel's. By our own rule, the glass's valence edge passes over one filled level for every 20 anions, which in oxides usually puts it 0.2 to 0.7 eV under the highest, and with nitrogen can put it further. Its conduction edge passes over up to as many empty levels that are spread over fewer than ten atoms.", "run_times": ["r²SCAN and HSE06 on the channel's crystal (4 atoms): 11 s on 16 vCPUs (Intel Xeon).", "melt, quench and vibrations of the glass with PET-MAD, 6 runs (105 atoms): 1,005 to 2,029 s each on 4 vCPUs (AMD EPYC, Intel Xeon).", "r²SCAN relaxation of the glass in the DFT code, 6 runs (105 atoms): 197 to 789 s each on 16 vCPUs (Intel Xeon).", "levels of the glass in the DFT code, once with HSE06 and twice with dielectric-dependent PBE0, 6 runs (105 atoms): 624 to 1,485 s each on 16 vCPUs (Intel Xeon).", "melt and quench of the insulator on the channel with PET-MAD, 10 runs (289 atoms): 1,126 to 2,081 s each on 16 vCPUs (AMD EPYC).", "r²SCAN relaxation of the stack in the DFT code, 10 runs (379 atoms): 362 to 1,571 s each on 16 vCPUs (Intel Xeon)."]}